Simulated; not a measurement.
{"formula": "KBrO3", "space_group": "R3m", "property": "effective masses", "method": {"name": "r²SCAN without spin–orbit coupling or phonons, as the bare bands' conductivity masses, averaged over each edge's carriers at 300 K", "program": "The DFT code and BoltzTraP2 26.3.1", "known_error": "In our tests against HSE06 with spin–orbit coupling, r²SCAN's mean masses were 8% off for the electrons of 12 semiconductors and 13% off for the holes of nine, which were mostly too light."}, "notes": ["A carrier's mass is the harmonic mean over directions.", "The distance to the next band is the least at one k-point, among the states within 0.1 eV of the edge.", "Coordinates of k are in the reciprocal axes of the conventional cell.", "The remaining notes are on the crystal's structure and ground state.", "The gap in r²SCAN is typically 20 to 30% too narrow, by our tests."], "structure": {"cell": {"a": 5.955, "c": 8.268}, "sites": [["K", "3a", 0, 0, 0], ["Br", "3a", 0, 0, 0.4918], ["O", "9b", 0.1468, 0.8532, 0.4081]], "relaxed_in": "r²SCAN", "starting_structure": "a measured one from the Crystallography Open Database"}, "values": {"electron_mass_mₑ": 0.78, "electron_masses_by_direction_mₑ": {"in the ab plane": 0.8, "along c": 0.75}, "electron_density_of_states_mass_mₑ": 1.3, "effective_density_of_conduction_states_at_300_K_per_cm3": 3.9e+19, "conduction_bottom_at": "zone-boundary point k = (0, 0, 1.5)", "distance_to_the_next_conduction_band_eV": 0.0, "hole_mass_mₑ": 1.7, "hole_masses_by_direction_mₑ": {"in the ab plane": 2.4, "along c": 1.1}, "hole_density_of_states_mass_mₑ": 1.7, "effective_density_of_valence_states_at_300_K_per_cm3": 5.5e+19, "valence_top_at": "zone-boundary point k = (0, 0, 1.5)", "distance_to_the_next_valence_band_eV": 0.28}, "ground_state": {"method": "r²SCAN", "program": "dft", "energy_above_hull_meV_per_atom": 145, "magnetic_order": "none"}, "notes_on_the_results": {"notes": ["Two bands meet at the conduction bottom."]}, "run_times": {"this_property": ["r²SCAN single point with band energies, 6 runs (5 atoms, 108 k-points): from 7 s (bands at 48 k-points) to 13 s (bands at 320 k-points) on 4 vCPUs (AMD EPYC), summing to 61 s.", "BoltzTraP2, band interpolation and Boltzmann transport (5 atoms, 4 bands, 366 irreducible k-points): 36 s on 4 vCPUs (AMD EPYC).", "Together these used 6.5 vCPU-minutes."]}}